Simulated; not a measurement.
{"formula": "Cs2TlGaF6", "space_group": "Fm-3m", "property": "spin–orbit splittings at the band edges", "method": {"name": "r²SCAN with spin–orbit coupling", "program": "dft", "known_error": "In our tests on 11 semiconductors with no atom heavier than tellurium, r²SCAN's split-off energies were typically 5% under the measured ones (in Carrier and Wei, arXiv:cond-mat/0403409), while its gaps are usually too narrow, and its spin splittings have had only one test against measurement (Sakano et al., arXiv:1205.3005)."}, "notes": ["The bands, and so the gap, were made self-consistent with spin–orbit coupling, with no atom moved.", "The crystal has an inversion, which with time reversal keeps every level twofold, so no band's spins are split.", "The remaining notes are on the crystal's structure and ground state.", "Without spin–orbit coupling, the gap in r²SCAN of a halide of Tl or Pb is typically about 10% too narrow.", "With spin–orbit coupling a gap in r²SCAN is usually too narrow, so it needn't be nearer the real one than the gap without."], "values": {"r²SCAN_gap_without_the_coupling_eV": 5.43, "r²SCAN_gap_with_the_coupling_eV": 4.99, "valence_top_at": "X", "conduction_bottom_at": "Γ", "valence_spin_splitting_meV": 0, "valence_spin_splitting_coefficient_α_eV_Å": 0, "conduction_spin_splitting_meV": 0, "conduction_spin_splitting_coefficient_α_eV_Å": 0}, "structure": {"cell": {"a": 9.159}, "sites": [["Cs", "8c", 0.25, 0.25, 0.25], ["Tl", "4a", 0, 0, 0], ["Ga", "4b", 0.5, 0.5, 0.5], ["F", "24e", 0.2922, 0, 0]], "relaxed_in": "r²SCAN", "starting_structure": "a calculated one from the Materials Project"}, "ground_state": {"method": "r²SCAN", "program": "dft", "energy_above_hull_meV_per_atom": 0, "magnetic_order": "none"}, "notes_on_the_results": {"notes": ["Without the coupling, the conduction edge at L has three levels within 1.01 eV. With it, the second pair of levels there lies 1.07 eV higher than the first, and the third 1.63 eV higher. The closest fit to one threefold level has a split-off energy of 1.01 eV. That doesn't count as a value, since levels so far apart may be unrelated, and fit by chance.", "Without the coupling, the valence edge isn't a threefold level that lies clear of the other bands, so it gets no split-off energy."]}, "run_times": {"this_property": ["r²SCAN+SOC single point with band energies (10 atoms, 4×4×4 k-mesh, with a search for the band edges over many further k-points): 4 s on 16 vCPUs (AMD EPYC)."]}}